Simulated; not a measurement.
{"formula": "ZnSnAsP", "space_group": "R3m", "property": "elastic stiffness", "method": {"name": "r²SCAN, from the stresses under strains of about 1% with the atoms relaxed, at 0 K", "program": "dft", "known_error": "In our tests of r²SCAN on semiconductors and insulators without moments, the bulk modulus was typically 6% from the measured one (167 crystals), and the shear modulus 4%, mostly too high (57)."}, "notes": ["The constants are the independent ones, in Voigt's notation, with x along a and y in the plane of a and b.", "The first three moduli are a polycrystal's, as Hill's means of Reuss's and Voigt's bounds, and they give the sound speeds and the Debye temperature. The hydrostatic bulk modulus is a single crystal's, in the limit of zero pressure. The minimum conductivity is Cahill's estimate of what vibrations alone would carry in the same solid fully disordered, at high temperature, and isn't the crystal's.", "An elastically stable crystal can still have unstable vibrations.", "The values leave out spin–orbit coupling."], "caution": "The crystal's structure or ground state is in some doubt; see the notes after the results.", "values": {"bulk_modulus_GPa": 62.1, "shear_modulus_GPa": 36.2, "young_modulus_GPa": 90.9, "poisson_ratio": 0.26, "elastically_stable": true, "elastic_constants_GPa": {"C11": 128, "C12": 41.3, "C13": 27.3, "C33": 114, "C44": 28.3, "C14": -9.3}, "density_g_per_cm3": 5.02, "hydrostatic_bulk_modulus_GPa": 61.8, "bulk_modulus_bounds_GPa": [61.8, 62.4], "shear_modulus_bounds_GPa": [34.1, 38.3], "universal_anisotropy_index": 0.63, "bulk_over_shear_modulus": 1.72, "young_moduli_along_x_y_z_GPa": [106, 106, 105], "linear_compressibilities_along_x_y_z_per_TPa": [4.86, 4.86, 6.45], "longitudinal_sound_speed_km_per_s": 4.69, "transverse_sound_speed_km_per_s": 2.68, "mean_sound_speed_km_per_s": 2.98, "debye_temperature_K": 308, "minimum_lattice_thermal_conductivity_W_per_m_K": 0.67}, "structure": {"cell": {"a": 4.062, "c": 20.121}, "sites": [["Zn", "3a", 0, 0, 0], ["Sn", "3a", 0, 0, 0.4767], ["As", "3a", 0, 0, 0.8699], ["P", "3a", 0, 0, 0.3538]], "relaxed_in": "r²SCAN", "starting_structure": "a calculated one from the Alexandria database"}, "ground_state": {"method": "r²SCAN", "program": "dft", "energy_above_hull_meV_per_atom": 39, "magnetic_order": "none"}, "notes_on_the_results": {"notes": ["The remaining notes are on the crystal's structure and ground state.", "In r²SCAN, a gap as narrow as this crystal's is often half the real one, or less."]}, "run_times": {"this_property": ["r²SCAN relaxation in a fixed cell for the elastic constants, 4 runs (4 atoms, 18×18×18 k-mesh, 5 steps): 3.4 to 4.2 min each on 16 vCPUs (AMD EPYC), summing to 15 min."]}}